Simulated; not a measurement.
{"formula": "Lu2ZnS4", "space_group": "Pnma", "property": "effective masses", "method": {"name": "r²SCAN without spin–orbit coupling or phonons, as the bare bands' conductivity masses, averaged over each edge's carriers at 300 K", "program": "The DFT code and BoltzTraP2 26.3.1", "known_error": "In our tests against HSE06 with spin–orbit coupling, r²SCAN's mean masses were 8% off for the electrons of 12 semiconductors and 13% off for the holes of nine, which were mostly too light."}, "notes": ["A carrier's mass is the harmonic mean over directions.", "The distance to the next band is the least at one k-point, among the states within 0.1 eV of the edge.", "The remaining notes are on the crystal's structure and ground state.", "The gap in r²SCAN is typically 20 to 30% too narrow, by our tests."], "structure": {"cell": {"a": 13.235, "b": 7.691, "c": 6.239}, "sites": [["Lu", "4a", 0, 0, 0], ["Lu", "4c", 0.235, 0.25, 0.4974], ["Zn", "4c", 0.4086, 0.25, 0.9129], ["S", "4c", 0.0714, 0.25, 0.745], ["S", "4c", 0.4099, 0.25, 0.2775], ["S", "8d", 0.168, 0.5106, 0.2434]], "relaxed_in": "r²SCAN", "starting_structure": "a calculated one from the Materials Project"}, "values": {"electron_mass_mₑ": 0.62, "electron_masses_by_direction_mₑ": {"along b": 0.43, "along a": 0.48, "along c": 2.4}, "electron_density_of_states_mass_mₑ": 1.0, "effective_density_of_conduction_states_at_300_K_per_cm3": 2.5e+19, "conduction_bottom_at": "Γ", "distance_to_the_next_conduction_band_eV": 0.0, "hole_mass_mₑ": 0.74, "hole_masses_by_direction_mₑ": {"along a": 0.52, "along b": 0.82, "along c": 1.1}, "hole_density_of_states_mass_mₑ": 0.82, "effective_density_of_valence_states_at_300_K_per_cm3": 1.9e+19, "valence_top_at": "Γ", "distance_to_the_next_valence_band_eV": 0.0}, "ground_state": {"method": "r²SCAN", "program": "dft", "energy_above_hull_meV_per_atom": 12, "magnetic_order": "none"}, "run_times": {"this_property": ["r²SCAN single point with band energies, 6 runs (28 atoms, 18 k-points): from 17 s (bands at 24 k-points) to 84 s (bands at 320 k-points) on 16 vCPUs (AMD EPYC), summing to 5.8 min.", "BoltzTraP2, band interpolation and Boltzmann transport (28 atoms, 8 bands, 624 irreducible k-points): 10 s on 4 vCPUs (AMD EPYC).", "Together these used 94 vCPU-minutes."]}}